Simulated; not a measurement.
{"formula": "C10H8ClN3O2", "space_group": "P-1", "property": "spin–orbit splittings at the band edges", "method": {"name": "r²SCAN with spin–orbit coupling", "program": "dft", "known_error": "In our tests on 11 semiconductors with no atom heavier than tellurium, r²SCAN's split-off energies were typically 5% under the measured ones (in Carrier and Wei, arXiv:cond-mat/0403409), while its gaps are usually too narrow, and its spin splittings have had only one test against measurement (Sakano et al., arXiv:1205.3005)."}, "notes": ["The bands, and so the gap, were made self-consistent with spin–orbit coupling, with no atom moved.", "The crystal has an inversion, which with time reversal keeps every level twofold, so no band's spins are split.", "Coordinates of k are in the reciprocal axes of the conventional cell."], "caution": "The crystal's structure or ground state is in some doubt; see the notes after the results.", "structure": {"cell": {"a": 7.378, "b": 7.845, "c": 9.273, "alpha": 99.39, "beta": 102.54, "gamma": 96.93}, "sites": [["C", "2i", 0.0105, 0.1616, 0.2533], ["C", "2i", 0.0473, 0.7111, 0.8262], ["C", "2i", 0.0698, 0.0136, 0.8012], ["C", "2i", 0.1832, 0.7609, 0.9611], ["C", "2i", 0.2041, 0.0631, 0.9362], ["C", "2i", 0.2606, 0.9371, 0.0189], ["C", "2i", 0.3103, 0.6438, 0.5874], ["C", "2i", 0.3337, 0.4778, 0.6398], ["C", "2i", 0.333, 0.9323, 0.5668], ["C", "2i", 0.4078, 0.8149, 0.6614], ["H", "2i", 0.0108, 0.4258, 0.2175], ["H", "2i", 0.0261, 0.1119, 0.7378], ["H", "2i", 0.1172, 0.1988, 0.3585], ["H", "2i", 0.2172, 0.3746, 0.5797], ["H", "2i", 0.266, 0.1989, 0.9806], ["H", "2i", 0.3414, 0.4961, 0.7604], ["H", "2i", 0.4327, 0.8902, 0.216], ["H", "2i", 0.465, 0.4361, 0.623], ["O", "2i", 0.2044, 0.8304, 0.447], ["O", "2i", 0.3694, 0.0909, 0.5822], ["N", "2i", 0.1917, 0.6485, 0.4628], ["N", "2i", 0.3922, 0.9843, 0.1568], ["N", "2i", 0.466, 0.1478, 0.2101], ["Cl", "2i", 0.2604, 0.6031, 0.0608]], "relaxed_in": "r²SCAN+rVV10", "starting_structure": "a measured one from the Crystallography Open Database"}, "values": {"r²SCAN_gap_without_the_coupling_eV": 1.93, "r²SCAN_gap_with_the_coupling_eV": 1.93, "valence_top_at": "zone-boundary point k = (0, 0.5, 0)", "conduction_bottom_at": "zone-boundary point k = (0.5, 0, −0.5)", "valence_spin_splitting_meV": 0, "valence_spin_splitting_coefficient_α_eV_Å": 0, "conduction_spin_splitting_meV": 0, "conduction_spin_splitting_coefficient_α_eV_Å": 0}, "ground_state": {"method": "r²SCAN+rVV10", "program": "dft", "energy_above_hull_meV_per_atom": 376, "magnetic_order": "none"}, "notes_on_the_results": {"notes": ["Without the coupling, neither edge is a threefold level that lies clear of the other bands, so no split-off energy is given.", "The remaining notes are on the crystal's structure and ground state.", "Its volume ends 6% smaller than in the measured structure from which it began. The calculation leaves out thermal and zero-point expansion.", "In our tests on crystals of molecules, so narrow a gap in r²SCAN+rVV10 was typically 25 to 40% narrower than HSE06's, which may itself be too narrow."]}, "run_times": {"this_property": ["r²SCAN single point, 2 runs (48 atoms): 8 s (18 k-points) and 13 s (80 k-points) on 16 vCPUs.", "r²SCAN single point with band energies, 2 runs (48 atoms, 18 k-points): 17 s (bands at 107 k-points) and 23 s (bands at 90 k-points) on 16 vCPUs.", "r²SCAN+SOC single point with band energies (48 atoms, 18 k-points, with a search for the band edges over many further k-points): 19 s on 16 vCPUs (AMD EPYC).", "Together these used 21 vCPU-minutes."]}}